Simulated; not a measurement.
{"formula": "ScCoNiAl", "space_group": "F-43m", "property": "altermagnetism and spin splitting", "method": {"name": "r²SCAN", "program": "dft", "known_error": "Its classing of a given order agreed with a second analysis for all 137 antiferromagnets in our tests, so it is as sure as the calculated order and structure."}, "notes": ["The remaining notes are on the crystal's structure and ground state.", "r²SCAN can give a metal moments that are too large, or that the real one lacks, and can choose the wrong order."], "caution": "The crystal's structure or ground state is in some doubt; see the notes after the results.", "structure": {"cell": {"a": 6.014}, "sites": [["Sc", "4a", 0, 0, 0], ["Co", "4c", 0.25, 0.25, 0.25], ["Ni", "4d", 0.75, 0.75, 0.75], ["Al", "4b", 0.5, 0.5, 0.5]], "relaxed_in": "r²SCAN", "starting_structure": "a calculated one from the Open Quantum Materials Database"}, "values": {"is_altermagnet": false, "largest_spin_moment_within_a_sphere_μB": 1.34}, "ground_state": {"method": "r²SCAN", "program": "dft", "energy_above_hull_meV_per_atom": 0, "magnetic_order": "antiferromagnetic", "kind_of_order_is_decided_in_this_method": false}, "notes_on_the_results": {"notes": ["In the calculated order, spins are opposed in 2/3 of the Co–Co pairs at 4.25 Å and in none at 6.01 Å. The real crystal's pattern can be another.", "It isn't an altermagnet, since a translation takes one spin's atoms to the other's, which makes the two spins' bands the same at every k-point. None of the orders that were searched is one.", "The remaining notes are on the crystal's structure and ground state.", "The magnetic order is undecided, since the lowest states are too close to rank with confidence."]}}